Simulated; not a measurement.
{"formula": "Au2InSbSe4", "space_group": "P1", "property": "electric field gradients and quadrupole couplings", "method": {"name": "r²SCAN+rVV10", "program": "dft", "known_error": "These runs use's own PAW data, which differ from the ground state's."}, "notes": ["The gradients are for atoms at rest. Vzz is the tensor's principal value of largest size. A coupling is the size of eQVzz/h, for the isotope's tabulated quadrupole moment Q (Stone, IAEA, INDC(NDS)-0833, 2021). A site's number counts its element's sites in the structure's order.", "Spin–orbit coupling is left out, which can move the gradients at and beside Au, In and Sb. In our tests it moved some heavy elements' by next to nothing, and Bi's in Bi₂Se₃ by over half.", "The remaining notes are on the crystal's structure and ground state.", "Without spin–orbit coupling, a narrow gap in r²SCAN+rVV10 of a compound of Sb, Te, Hg or Tl can be too wide as well as too narrow."], "caution": "Some of these results are doubtful; see the notes after them.", "structure": {"cell": {"a": 5.567, "b": 6.774, "c": 6.872, "alpha": 109.42, "beta": 88.88, "gamma": 111.81}, "sites": [["Au", "1a", 0, 0, 0], ["Au", "1a", 0.0293, 0.4989, 0.5453], ["In", "1a", 0.7557, 0.4682, 0.0128], ["Sb", "1a", 0.5491, 0.9504, 0.2831], ["Se", "1a", 0.0586, 0.7584, 0.3662], ["Se", "1a", 0.4037, 0.2603, 0.2258], ["Se", "1a", 0.5537, 0.7077, 0.8815], ["Se", "1a", 0.9128, 0.2233, 0.7209]], "relaxed_in": "r²SCAN+rVV10", "starting_structure": "a calculated one from the Alexandria database"}, "values": {"sites": {"Au1": {"Vzz_1e21_V_per_m2": -43.0, "asymmetry": 0.59, "Vzz_axis": "towards a neighbouring Se", "isotope": "197Au", "quadrupole_coupling_size_MHz": 569, "highest_NQR_line_MHz": 300}, "Au2": {"Vzz_1e21_V_per_m2": -45.7, "asymmetry": 0.14, "Vzz_axis": "towards a neighbouring Se", "isotope": "197Au", "quadrupole_coupling_size_MHz": 604, "highest_NQR_line_MHz": 303}, "In": {"Vzz_1e21_V_per_m2": -12.1, "asymmetry": 0.48, "isotope": "115In", "quadrupole_coupling_size_MHz": 225, "highest_NQR_line_MHz": 36.8}, "Sb": {"Vzz_1e21_V_per_m2": -12.6, "asymmetry": 0.04, "isotope": "121Sb", "quadrupole_coupling_size_MHz": 166, "highest_NQR_line_MHz": 49.8}, "Se1": {"Vzz_1e21_V_per_m2": -16.7, "asymmetry": 0.79}, "Se2": {"Vzz_1e21_V_per_m2": -18.2, "asymmetry": 0.97}, "Se3": {"Vzz_1e21_V_per_m2": -4.6, "asymmetry": 0.8}, "Se4": {"Vzz_1e21_V_per_m2": -24.8, "asymmetry": 0.37}}}, "ground_state": {"method": "r²SCAN+rVV10", "program": "dft", "energy_above_hull_meV_per_atom": 125, "magnetic_order": "none"}, "notes_on_the_results": {"notes": ["By Löwdin's projections in the DFT code, Au1's d orbitals hold 9.70 electrons, and dxy + dx²−y² − (dxz + dyz)/2 − dz² is +0.17, with z along the axis of Vzz; Au2's d orbitals hold 9.71 electrons, and dxy + dx²−y² − (dxz + dyz)/2 − dz² is +0.20, with z along the axis of Vzz. These counts move charge from anions to cations, so they compare only between sites with like neighbours, and to about 0.03 electron. A positive imbalance makes Vzz more positive, but uneven p orbitals, which aren't counted, often outweigh it.", "The gradient at Au1 and Au2 is less sure than the known error says. Those of linear gold(I) were 11 to 38% too small, and those of square-planar gold(III) up to 1.9 mm/s off, most of all where the measured one is near zero.", "Where the asymmetry is near 1, Vzz's sign and axis say little."]}, "run_times": {"this_property": ["r²SCAN+rVV10 single point with electric field gradients (8 atoms, 180 k-points): 52 s on 4 vCPUs (Intel Xeon).", "r²SCAN+rVV10 single point (8 atoms, 180 k-points): 21 s on 16 vCPUs (AMD EPYC).", "Together these used 9.1 vCPU-minutes."]}}